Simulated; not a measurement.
{"formula": "Rb3Ag2CrBr9", "space_group": "P-3m1", "property": "magnetic ordering temperature, exchange couplings and magnons", "method": {"name": "r²SCAN linear response, with a classical Monte Carlo", "program": "The DFT code and UppASD 6.0.2"}, "notes": ["The spins are turned slightly, with all the electrons free to relax, and the energy is mapped on E = −Σ J e·e over pairs of unit vectors, so a positive J favours parallel spins.", "The response leaves out the U with which the crystal was relaxed.", "The Curie–Weiss temperature is much rougher than an ordering temperature, and can have the wrong sign where couplings compete.", "A coupling's neighbours are the number of such pairs that an atom of its first site has, on average.", "An element's sites are numbered as they come in the structure.", "The remaining notes are on the crystal's structure and ground state.", "r²SCAN+U+rVV10 can choose the wrong magnetic order, or give one to a crystal that really has none."], "caution": "Some of these results are doubtful; see the notes after them.", "values": {"curie_temperature_K": 46, "mean_field_temperature_K": 49, "curie_weiss_temperature_K": 49, "model_keeps_the_order": true, "magnon_bandwidth_meV": 8.7, "mean_spins_with_what_they_induce_μB": {"Cr": 3.95}, "chief_couplings": [{"pair": "Cr–Cr", "distance_Å": 7.49, "neighbours": 6, "J_meV": -0.12}, {"pair": "Cr–Cr", "distance_Å": 9.24, "neighbours": 2, "J_meV": 0.22}, {"pair": "Cr–Cr", "distance_Å": 11.9, "neighbours": 12, "J_meV": 0.37}, {"pair": "Cr–Cr", "distance_Å": 12.98, "neighbours": 6, "J_meV": 0.38}, {"pair": "Cr–Cr", "distance_Å": 14.98, "neighbours": 6, "J_meV": 0.44}, {"pair": "Cr–Cr", "distance_Å": 15.93, "neighbours": 6, "J_meV": 0.47}, {"pair": "Cr–Cr", "distance_Å": 15.93, "neighbours": 6, "J_meV": 0.19}]}, "structure": {"cell": {"a": 7.492, "c": 9.243}, "sites": [["Rb", "1a", 0, 0, 0], ["Rb", "2d", "1/3", "2/3", 0.3292], ["Ag", "2d", "1/3", "2/3", 0.8326], ["Cr", "1b", 0, 0, 0.5], ["Br", "3e", 0.5, 0, 0], ["Br", "6i", 0.1594, 0.8406, 0.6574]], "relaxed_in": "r²SCAN+U+rVV10 (U = 1 eV on Cr)", "starting_structure": "a calculated one from the Alexandria database"}, "ground_state": {"method": "r²SCAN+U+rVV10", "program": "dft", "energy_above_hull_meV_per_atom": 25, "magnetic_order": "ferromagnetic"}, "notes_on_the_results": {"notes": ["An oxide or a halide without a gap is often a false metal, whose couplings can be far from the real crystal's.", "In this calculation it is a metal. The moments on Ag (0.14 μB) and Br1 (0.14 μB) count as induced, and not as spins. Induced moments are by Hirshfeld's partitioning.", "All of one atom's couplings add up to: Cr +12.7 meV. The model fades them out between 12 and 24 Å, and each sum is of the faded ones, though the chief couplings are given whole.", "In the model this order is stable against every small turn, so no spiral, canting or other order lies lower.", "The order's stiffness depends on distant couplings, which fade out of the model between 12 and 24 Å, so the Monte Carlo's figure is rough.", "The magnons are from linear spin-wave theory without anisotropy, and the stiffness D of ħω = Dq² is 219 meV Å², the geometric mean of three principal values that run from 180 to 240. That is an exchange stiffness A of 0.77 pJ/m. But the long waves depend too much on distant couplings for that to be given as a value. The higher magnons would be broadened by the electrons' spin flips.", "The response is on a k-mesh of 288 points, with a smearing of 0.1 eV.", "A metal's distant couplings converge slowly. In our test on 142 metals of up to 16 atoms, by the force theorem, a k-mesh 1.5 times as fine, with the couplings faded out by 36 Å, changed the mean-field temperature by a median 1%. It changed those stiffnesses and magnon speeds that we would give as values by a median 3%, and one in ten by over 14%, and it reversed the order's stability against small turns in 9 of the metals.", "The remaining notes are on the crystal's structure and ground state.", "The Cr ions lie on a symmetry axis and, by a rough count from the net moment, may have their d level partly filled. Uniform strains that split it led to no clearly lower state, but no run started from a Jahn–Teller distortion that alternates from ion to ion. So r²SCAN+U+rVV10 could have missed a gap that needs such a distortion, or an order of the orbitals or charges.", "The ground state's Fermi level lies about 0.2 eV below a gap of about 0.6 eV, with 1 hole between them for every 15 atoms.", "The crystal comes out as a metal with its U, which suits insulators: a U favours moments, and an order of charges or orbitals that would open a gap can be missed."]}, "run_times": {"this_property": ["r²SCAN single point (15 atoms, 36 k-points, spin-polarised, light settings): 2.4 min on 4 vCPUs (Intel Xeon).", "r²SCAN single point with exchange couplings (15 atoms, 288 k-points, spin-polarised): 6.9 min on 8 vCPUs (Intel Xeon).", "UppASD, classical Heisenberg Monte Carlo temperature scan with the model's ground state and spin waves (1 spin and 68 couplings per cell, supercells of some thousands of spins): 3.0 min on 2 vCPUs (AMD EPYC).", "Together these used 71 vCPU-minutes."]}}